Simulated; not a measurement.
{"formula": "Ag3MoBr6Cl2", "space_group": "C2/m", "property": "band gap", "method": {"name": "HSE06, without phonons or spin–orbit coupling", "program": "dft", "known_error": "In our tests HSE06 and r²SCAN disagreed on which magnets are half-metals, as on Co₂MnSi and Co₂FeSi, and we have no test of one spin's gap against measurement."}, "notes": ["HSE06 exaggerates a metal's splitting of the spins, and can make a half-metal of one that really has no such gap, or no moments.", "The calculation keeps the crystal's symmetry, so it could miss a gap that needs orbitals or charges to order, or atoms to pair.", "Spin–orbit coupling, which is left out, can open a gap in a partly filled 4d or 5d shell.", "An atomic sphere holds only a third to three quarters of a 4d or 5d ion's spin.", "The remaining notes are on the crystal's structure and ground state.", "r²SCAN+U+rVV10 can choose the wrong magnetic order, or give one to a crystal that really has none."], "caution": "Some of these results are doubtful; see the notes after them.", "structure": {"cell": {"a": 13.482, "b": 7.608, "c": 6.158, "beta": 99.06}, "sites": [["Ag", "2a", 0, 0, 0], ["Ag", "4f", 0.25, 0.25, 0.5], ["Mo", "2d", 0, 0.5, 0.5], ["Br", "4i", 0.363, 0, 0.7535], ["Br", "8j", 0.0957, 0.2543, 0.7471], ["Cl", "4i", 0.1614, 0, 0.261]], "relaxed_in": "r²SCAN+U+rVV10 (U = 2.7 eV on Mo)", "starting_structure": "a calculated one from the Alexandria database"}, "values": {"band_gap_eV": 0.0, "gap_of_one_spin_eV": 1.63, "sizes_of_the_largest_moments_within_atomic_spheres_μB": {"Mo": 1.62, "Cl": 0.14, "Ag": 0.13}}, "ground_state": {"method": "r²SCAN+U+rVV10", "program": "dft", "energy_above_hull_meV_per_atom": 69, "band_gap_eV": 0.0, "magnetic_order": "ferromagnetic"}, "notes_on_the_results": {"notes": ["Those differ slightly, which adds to the error of any difference between the runs, and can by itself fail a check.", "It is a half-metal in HSE06: the minority spin has a gap of 1.63 eV, with the Fermi level about 0.1 eV above the gap's lower edge.", "In r²SCAN+U+rVV10 it isn't a half-metal.", "HSE06's run for the gap ends with other moments than the ground state's: the net moment per formula unit goes from 1.39 to 1.00 μB.", "The remaining notes are on the crystal's structure and ground state.", "The crystal comes out as a metal with its U, which suits insulators: a U favours moments, and an order of charges or orbitals that would open a gap can be missed."]}, "run_times": {"this_property": ["HSE06 single point with band energies (12 atoms, 48 k-points, bands at 12 k-points, spin-polarised): 9.3 min on 16 vCPUs (Intel Xeon).", "PBEsol+U single point, 6 runs (12 atoms, 9 k-points, spin-polarised): 3 to 4 s each on 4 vCPUs (AMD EPYC), summing to 22 s.", "PBEsol+U search for the lowest filling of the orbitals (12 atoms, 9 k-points, spin-polarised, light settings): 4 s on 4 vCPUs (AMD EPYC).", "HSE06 single point with band energies (12 atoms, 48 k-points, bands at 12 k-points, spin-polarised): 29 s on 32 vCPUs (AMD EPYC).", "Together these used 2.8 vCPU-hours."]}}